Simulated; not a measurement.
{"formula": "Ba5SnS6", "space_group": "C2/m", "property": "dielectric response", "method": {"name": "r²SCAN perturbation theory for the field, and r²SCAN+rVV10 finite displacements for the vibrations, at 0 K", "program": "dft", "known_error": "In our tests against measurements, in r²SCAN, electronic permittivities of main-group and closed-shell compounds were typically 4% too high (65 crystals)."}, "notes": ["The indices and the reflectance, at normal incidence, hold well below the gap and above the vibrations, and the polarisability is by Clausius and Mossotti's relation. A single permittivity is a mean over directions, and the single index and the reflectance follow from the mean electronic permittivity. The principal indices are listed lowest first, and the birefringence is their spread.", "Tensors have x along a and y in the plane of a and b, and a Born tensor is that of the atom at its site's listed position, with a row for each direction of the field. An element's sites are numbered in the structure's order.", "The listed frequencies are harmonic, at Γ and transverse, with each degenerate set given once, and a negative one is imaginary. Stability away from Γ wasn't calculated.", "The values leave out spin–orbit coupling.", "The remaining notes are on the crystal's structure and ground state.", "The gap in r²SCAN+rVV10 is typically 20 to 30% too narrow, by our tests."], "values": {"static_permittivity": null, "electronic_permittivity": 5.29, "ionic_permittivity": null, "refractive_index": 2.3, "principal_refractive_indices": [2.297, 2.298, 2.304], "birefringence": 0.007, "reflectance_below_the_gap": 0.155, "electronic_polarisability_Å3_per_formula_unit": 52.7, "static_permittivity_tensor": null, "electronic_permittivity_tensor": [[5.28, 0, -0.01], [0, 5.27, 0], [-0.01, 0, 5.3]], "born_charges_e": [{"site": "Ba1", "mean": 2.64, "tensor": [[2.84, 0, 0.15], [0, 2.17, 0], [0.14, 0, 2.91]]}, {"site": "Ba2", "mean": 2.64, "tensor": [[2.33, 0, -0.07], [0, 2.67, 0], [-0.06, 0, 2.91]]}, {"site": "Ba3", "mean": 2.53, "tensor": [[2.73, 0, 0.01], [0, 2.73, 0], [0, 0, 2.13]]}, {"site": "Sn", "mean": 3.6, "tensor": [[3.58, 0, -0.01], [0, 3.57, 0], [-0.01, 0, 3.66]]}, {"site": "S1", "mean": -2.78, "tensor": [[-3.06, 0, 0.44], [0, -2.49, 0], [0.42, 0, -2.77]]}, {"site": "S2", "mean": -2.76, "tensor": [[-2.61, 0.26, -0.23], [0.23, -2.89, 0.39], [-0.21, 0.36, -2.77]]}], "infrared_active_frequencies_cm-1": [-44, -38, -4, 78, 82, 82, 99, 102, 102, 110, 114, 136, 183, 184, 184, 189, 209, 215], "permittivity_that_each_adds": null, "other_optical_frequencies_cm-1": [76, 84, 84, 88, 111, 111, 139, 146, 183, 187, 188, 189, 190, 210, 235], "highest_polar_longitudinal_frequency_cm-1": 260}, "structure": {"cell": {"a": 7.722, "b": 13.371, "c": 7.716, "beta": 109.48}, "sites": [["Ba", "2a", 0, 0, 0], ["Ba", "4g", 0, 0.3341, 0], ["Ba", "4h", 0, 0.1668, 0.5], ["Sn", "2d", 0, 0.5, 0.5], ["S", "4i", 0.2583, 0, 0.744], ["S", "8j", 0.2431, 0.3384, 0.7445]], "relaxed_in": "r²SCAN+rVV10", "starting_structure": "a calculated one from the Alexandria database"}, "ground_state": {"method": "r²SCAN+rVV10", "program": "dft", "energy_above_hull_meV_per_atom": 55, "magnetic_order": "none"}, "notes_on_the_results": {"notes": ["The static permittivity is too unsure to count as a result. A vibration at Γ is imaginary, at 44i cm⁻¹, so in r²SCAN+rVV10 the crystal would distort, unless zero-point motion or heat holds it. The ions' response holds only at a minimum. Moving the atoms along the vibration at 44i cm⁻¹ would lower the space group to Cm. From the electrons and the real vibrations alone, the static permittivity would be 15.0 along b, and from 14.7 to 14.9 in the plane of a and c, with a mean of 14.9.", "The lowest optical vibration's kinetic energy is 50% Sn, 39% S and 11% Ba, and the highest one's 100% S.", "By site, the lowest vibration's kinetic energy is 50% Sn and 35% S2.", "The structure's symmetry forbids piezoelectricity."]}, "run_times": {"this_property": ["r²SCAN+rVV10 finite-difference Γ-point phonons with their ground state (12 atoms, 36 k-points): 9.9 min on 16 vCPUs (AMD EPYC).", "r²SCAN DFPT permittivity and Born charges with their ground state (12 atoms, 36 k-points, 48-point k-mesh for the field's response in a reduced basis): 3.4 min on 16 vCPUs (Intel Xeon).", "Together these used 3.5 vCPU-hours."]}}